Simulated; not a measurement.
{"formula": "AgCuF4", "space_group": "P2_1/c", "property": "lattice thermal conductivity", "of": {"temperature_K": 300}, "method": {"name": "the phonons' Boltzmann equation with three-phonon, four-phonon and isotope scattering but none by spins, and wave-like tunnelling between branches, on forces from r²SCAN", "program": "The DFT code, phono3py 4.13 and FourPhonon 1.3, with our own scripts for the force constants", "known_error": "In our test of r²SCAN near 300 K on 7 crystals with such strongly damped phonons, it was typically a factor of 1.4 from the measured value, and mostly too low. None of those was a metal or a magnet, or held hydrogen."}, "notes": ["Ag and Cu are ordered here on sites with like surroundings, over which a real sample may mix them at random. The conductivity is the ordered model's. Scattering by disorder is left out, so the disordered alloy's may be several times lower, above all where it mixes unlike masses.", "The conductivity is a mean over directions, for the perfect lattice as it is at 0 K, whether or not that survives to this temperature.", "The force constants were fitted to the forces in 58 randomly displaced supercells, without the long-range forces of Born charges, for which the crystal's gap in r²SCAN is too narrow.", "The strongest bonds set the cubic forces' share, which says little of a loosely held atom.", "The carriers' medians are weighted by the heat that each mode carries, and that of the free path needn't be the product of the other two. These medians follow whichever modes still carry the heat, so more scattering can raise them.", "Branches are counted from the lowest at each wavevector.", "The phonons' mesh has 729 wavevectors, and a listed mode's share of the heat is that of all its equivalent wavevectors together. The modes nearest Γ also stand for the longer waves that the mesh misses, so their shares, and those of the lowest frequencies, depend on the mesh.", "Tunnelling between branches is in the conductivity, and is left out of the shares of the heat and of the medians.", "An element's sites are numbered in the order in which the structure lists them.", "The heat capacity and the diffusivity too are the vibrations' alone.", "Wavevectors q are in the reciprocal axes of the conventional cell.", "The remaining notes are on the crystal's structure and ground state.", "r²SCAN can choose the wrong magnetic order, or give one to a crystal that really has none."], "caution": "Some of these results are doubtful; see the notes after them.", "values": {"conductivity_W_per_m_K": 2.4, "conductivity_by_axis_W_per_m_K": {"a": 2.8, "b": 2.2, "c": 1.8}, "principal_conductivities_W_per_m_K": [1.6, 2.2, 3.2], "isotopically_pure_conductivity_W_per_m_K": 2.4, "conductivity_in_100_nm_grains_W_per_m_K": 2.1, "conductivity_by_axis_within_one_100_nm_grain_W_per_m_K": {"a": 2.4, "b": 2.0, "c": 1.6}, "frequency_below_which_heat_is_carried_in_100_nm_grains_cm-1": {"50%": 58, "90%": 199}, "percent_of_heat_by_the_lowest_three_branches_in_100_nm_grains": 59, "lattice_thermal_diffusivity_mm2_per_s": 0.85, "isochoric_heat_capacity_MJ_per_m3_K": 2.79, "heat_carriers": {"median_free_path_nm": 7.5, "median_speed_km_per_s": 2.1, "median_lifetime_ps": 3.3, "percent_of_heat_capacity_that_carries_half_the_heat": 2.1}, "frequency_below_which_heat_is_carried_cm-1": {"50%": 53, "90%": 175}, "percent_of_heat_by_frequency_cm-1": {"0 to 50": 47, "50 to 100": 29, "100 to 150": 12, "150 to 200": 4, "200 to 250": 2, "250 to 300": 1, "300 to 350": 2, "over 350": 4}, "percent_of_heat_by_branch": {"1": 27, "2": 21, "3": 16, "4": 4, "5": 4, "6": 4, "7 to 36": 24}, "modes_that_carry_the_most_heat": [{"branch": 3, "at": "q = (0, 0, 1/9)", "equivalent_wavevectors": 2, "frequency_cm-1": 30, "speed_km_per_s": 5.0, "lifetime_ps": 13, "percent_of_heat": 2.2}, {"branch": 1, "at": "q = (0, 1/9, 1/9)", "equivalent_wavevectors": 4, "frequency_cm-1": 18, "speed_km_per_s": 2.8, "lifetime_ps": 21, "percent_of_heat": 2.0}, {"branch": 3, "at": "q = (1/9, 0, 0)", "equivalent_wavevectors": 2, "frequency_cm-1": 35, "speed_km_per_s": 5.1, "lifetime_ps": 10, "percent_of_heat": 1.8}, {"branch": 2, "at": "q = (1/9, 1/9, 0)", "equivalent_wavevectors": 4, "frequency_cm-1": 26, "speed_km_per_s": 2.8, "lifetime_ps": 14, "percent_of_heat": 1.3}, {"branch": 2, "at": "q = (1/9, 0, 0)", "equivalent_wavevectors": 2, "frequency_cm-1": 20, "speed_km_per_s": 2.8, "lifetime_ps": 23, "percent_of_heat": 1.2}, {"branch": 1, "at": "q = (1/9, 0, 0)", "equivalent_wavevectors": 2, "frequency_cm-1": 15, "speed_km_per_s": 2.1, "lifetime_ps": 39, "percent_of_heat": 1.2}, {"branch": 2, "at": "q = (0, 1/9, 1/9)", "equivalent_wavevectors": 4, "frequency_cm-1": 28, "speed_km_per_s": 3.0, "lifetime_ps": 10, "percent_of_heat": 1.1}, {"branch": 2, "at": "q = (0, 1/9, 0)", "equivalent_wavevectors": 2, "frequency_cm-1": 22, "speed_km_per_s": 3.0, "lifetime_ps": 15, "percent_of_heat": 1.0}], "heat_capacity_weighted_anharmonic_linewidth_percent_of_frequency": 4.8, "cubic_forces_at_classical_thermal_displacements_percent_of_harmonic": 24, "four_phonon_percent_of_heat_carrying_phonons_scattering": 13, "tunnelling_percent_of_conductivity": 19}, "structure": {"cell": {"a": 5.592, "b": 5.127, "c": 5.709, "beta": 107.51}, "sites": [["Ag", "2a", 0, 0, 0], ["Cu", "2d", 0.5, 0, 0.5], ["F", "4e", 0.1898, 0.1708, 0.4346], ["F", "4e", 0.3532, 0.6864, 0.7015]], "relaxed_in": "r²SCAN", "starting_structure": "a calculated one, made by putting other elements into a structure from the Materials Project or the Crystallography Open Database and relaxing it with the learned potential PET-OMat"}, "ground_state": {"method": "r²SCAN", "program": "dft", "energy_above_hull_meV_per_atom": 12, "magnetic_order": "antiferromagnetic", "kind_of_order_is_decided_in_this_method": false}, "notes_on_the_results": {"notes": ["The direction of the lowest principal value lies 16° from c.", "The forces are those of the antiferromagnetic state that was calculated, at 0 K. Its spins then have less symmetry than the crystal, so the fit averages the force constants over their domains, and misses the harmonic forces by 2.7%. Heat that the spins carry is left out, and so is their scattering of phonons. That scattering would lower the lattice's part, above all where the spins are disordered. In our test at 300 K, MnF₂, MnO and MnTe, and NiO and Fe₂O₃ with a U, came out at 0.7 to 1.4 times their measured conductivities, but Cr₂O₃ at 3.4 times.", "The conductivity would be 13% higher without four-phonon scattering, and unchanged in the relaxation-time approximation.", "Our own correction for the longest sound waves, which phono3py's mesh samples poorly, gives 8% of the conductivity.", "The grains' walls are taken to scatter every phonon. The conductivity in grains includes 0.45 W/(m K) of tunnelling, which was calculated again with the walls' scattering added to the modes' widths. The values by axis within one grain include tunnelling.", "Tunnelling isn't calculated again for the mean values without four-phonon scattering and with one isotope of each element, but is held at 0.44 W/(m K).", "By the fitted force constants, the lowest optical mode at Γ is 73 cm⁻¹, with 100% of its kinetic energy on F (62% on F2 and 38% on F1); and the lowest mode of the waves that double the cell, at q = (1/2, 0, 0), is 45 cm⁻¹, with 60% of its kinetic energy on Ag and 40% on F (28% on F1 and 12% on F2). A mode can be low because its atoms are heavy, so these shares needn't show which atom is held most loosely.", "At 300 K its phonons are strongly damped. Heat then also shifts their frequencies, which is left out, and can change the value by a third or more.", "A separate calculation of its harmonic spectrum, by frozen waves, found no imaginary mode at its own wavevectors.", "The remaining notes are on the crystal's structure and ground state.", "The magnetic order is undecided, since a last start reached a state below the one that is given, and no other orders were tried there.", "Relaxed from the opposed order's symmetrised structure and larger moments, the crystal reaches a state with parallel spins that lies 33 meV per Ag or Cu atom below the state that is given.", "Without a U, the gap in r²SCAN of a compound with moments on an open d shell can be several times too narrow."]}, "run_times": {"this_property": ["Drawing of randomly displaced supercells: 2 s on 4 vCPUs (AMD EPYC).", "r²SCAN single point, 62 runs (spin-polarised): from 66 s (72 atoms, 18 k-points) to 5.7 min (120 atoms, 36 k-points) on 16 vCPUs (AMD EPYC), summing to 2.7 h.", "phono3py and FourPhonon, phonon Boltzmann transport with three-phonon scattering and randomly sampled four-phonon processes, after a fit of force constants to given forces (12 atoms, 729 three-phonon q-points): 8.7 min on 16 vCPUs (AMD EPYC).", "Together these used 46 vCPU-hours."]}}